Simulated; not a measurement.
{"material": "Cd in Ru", "family": "solutes and basal stacking faults in ruthenium and titanium", "design": {"metal": "Ru", "solute": "Cd"}, "subject": "A solute's effect on the basal stacking fault I₂ of an hcp metal", "method": "The DFT code: r²SCAN with PAW at 420 eV and Gaussian smearing of 0.2 eV, extrapolated to none. Periodic stacks of six basal layers of four atoms, with and without the intrinsic fault I₂, have their atoms relaxed in a fixed cell, on a mesh of 17×17×6 k-points in Ru and 15×15×6 in Ti. A solute's volume comes from the stress in a crystal of 96 atoms, which the learned potential PET-OMat (for Ru) or PET-MAD (for Ti) relaxes first. V, Cr, Mn, Fe and Co are given a starting spin. If that potential finds that a rattle lowers any stack with the solute, all four start from its rattled minima, on a coarser mesh.", "check_against_measurements": {"summary": "No measured slope was found for any hcp metal, so the checks are on others. Five solutes' slopes in Cu and Ag were off by 60% of their size, and the ratio between two pure fcc metals' faults by about 30%. A sixth slope, of Mg in Al (Kritzinger 1967), whose measured change is within its own error, was missed by 36 mJ/m² for each at.%. The one hcp metal with a measured fault, Co, came out with the wrong sign (−75 mJ/m², against 27, Korner 1983), and so isn't offered.", "properties": {"slope of the stacking-fault energy": {"bar": "unchecked", "least_change_taken_as_resolved": "20 mJ/m² per at.%"}}}, "limits": "All is at 0 K. The solute takes the place of a metal atom and lies at random, so it doesn't gather at the fault, and whether it would dissolve or precipitate isn't tested. Each solute has six images of itself two bond lengths away in its layer, with their spins parallel, and the slope is that between 0 and 4.2 at.%. A solute with spin starts from one state in each cell, and no lower one is sought.", "values": [{"property": "volume that one dissolved atom adds", "value": 4.972, "unit": "Å³"}, {"property": "stacking-fault energy of the pure metal", "value": 702.062, "unit": "mJ/m²"}, {"property": "slope of the stacking-fault energy", "value": -46.977, "unit": "mJ/m² per at.%"}], "report": "Ru is hcp here, with a = 2.704 Å, c = 4.262 Å and a bulk modulus of 339 GPa.\nIn the grain, Cd (in place of one Ru, 12 neighbours at 2.71–2.76 Å and the next at 3.77) changes the volume by +4.97 Å³, or +37% of one Ru atom's. The learned potential PET-OMat relaxed that cell, and r²SCAN relaxed it further.\nAt 0 K, the intrinsic stacking fault of pure Ru costs 702.1 mJ/m². With Cd as a quarter of the first, second or third layer from the fault, it costs 350.2, 485.3 or 683.5. Their mean, 506.3, stands for a random solution of 4.2 at.%, at that solution's own volume, so each at.% changes the fault's energy by -46.98 mJ/m².", "cells": [{"cell": "clean grain", "k_mesh": [5, 5, 5], "energy_eV": -565507.420461315, "stress_GPa": [[-0.1759, 0.0, -0.0], [0.0, -0.1759, -0.0], [-0.0, -0.0, -0.1115]], "total_site_moment_bohr_magnetons": 0.0, "start_made_by": "the ideal lattice", "start_angstrom": {"symbols": ["Ru", "Ru", "Ru", "Ru", "Ru", "Ru", "Ru", "Ru", "Ru", "Ru", "Ru", "Ru", "Ru", "Ru", "Ru", "Ru", "Ru", "Ru", "Ru", "Ru", "Ru", "Ru", "Ru", "Ru", "Ru", "Ru", "Ru", "Ru", "Ru", "Ru", "Ru", "Ru", "Ru", "Ru", "Ru", "Ru", "Ru", "Ru", "Ru", "Ru", "Ru", "Ru", "Ru", "Ru", "Ru", "Ru", "Ru", "Ru", "Ru", "Ru", "Ru", "Ru", "Ru", "Ru", "Ru", "Ru", "Ru", "Ru", "Ru", "Ru", "Ru", "Ru", "Ru", "Ru", "Ru", "Ru", "Ru", "Ru", "Ru", "Ru", "Ru", "Ru", "Ru", "Ru", "Ru", "Ru", "Ru", "Ru", "Ru", "Ru", "Ru", "Ru", "Ru", "Ru", "Ru", "Ru", "Ru", "Ru", "Ru", "Ru", "Ru", "Ru", "Ru", "Ru", "Ru", "Ru"], "cell": [[10.8148, 0.0, 0.0], [-5.4074, 9.365892, 0.0], [0.0, 0.0, 12.7848]], "positions": [[0.0, 0.0, 0.0], [0.0, 1.560982, 2.1308], [0.0, 0.0, 4.2616], [0.0, 1.560982, 6.3924], [0.0, 0.0, 8.5232], [0.0, 1.560982, 10.654], [-1.35185, 2.341473, 0.0], [-1.35185, 3.902455, 2.1308], [-1.35185, 2.341473, 4.2616], [-1.35185, 3.902455, 6.3924], [-1.35185, 2.341473, 8.5232], [-1.35185, 3.902455, 10.654], [-2.7037, 4.682946, 0.0], [-2.7037, 6.243928, 2.1308], [-2.7037, 4.682946, 4.2616], [-2.7037, 6.243928, 6.3924], [-2.7037, 4.682946, 8.5232], [-2.7037, 6.243928, 10.654], [-4.05555, 7.024419, 0.0], [-4.05555, 8.585401, 2.1308], [-4.05555, 7.024419, 4.2616], [-4.05555, 8.585401, 6.3924], [-4.05555, 7.024419, 8.5232], [-4.05555, 8.585401, 10.654], [2.7037, 0.0, 0.0], [2.7037, 1.560982, 2.1308], [2.7037, 0.0, 4.2616], [2.7037, 1.560982, 6.3924], [2.7037, 0.0, 8.5232], [2.7037, 1.560982, 10.654], [1.35185, 2.341473, 0.0], [1.35185, 3.902455, 2.1308], [1.35185, 2.341473, 4.2616], [1.35185, 3.902455, 6.3924], [1.35185, 2.341473, 8.5232], [1.35185, 3.902455, 10.654], [0.0, 4.682946, 0.0], [0.0, 6.243928, 2.1308], [0.0, 4.682946, 4.2616], [0.0, 6.243928, 6.3924], [0.0, 4.682946, 8.5232], [0.0, 6.243928, 10.654], [-1.35185, 7.024419, 0.0], [-1.35185, 8.585401, 2.1308], [-1.35185, 7.024419, 4.2616], [-1.35185, 8.585401, 6.3924], [-1.35185, 7.024419, 8.5232], [-1.35185, 8.585401, 10.654], [5.4074, 0.0, 0.0], [5.4074, 1.560982, 2.1308], [5.4074, 0.0, 4.2616], [5.4074, 1.560982, 6.3924], [5.4074, 0.0, 8.5232], [5.4074, 1.560982, 10.654], [4.05555, 2.341473, 0.0], [4.05555, 3.902455, 2.1308], [4.05555, 2.341473, 4.2616], [4.05555, 3.902455, 6.3924], [4.05555, 2.341473, 8.5232], [4.05555, 3.902455, 10.654], [2.7037, 4.682946, 0.0], [2.7037, 6.243928, 2.1308], [2.7037, 4.682946, 4.2616], [2.7037, 6.243928, 6.3924], [2.7037, 4.682946, 8.5232], [2.7037, 6.243928, 10.654], [1.35185, 7.024419, 0.0], [1.35185, 8.585401, 2.1308], [1.35185, 7.024419, 4.2616], [1.35185, 8.585401, 6.3924], [1.35185, 7.024419, 8.5232], [1.35185, 8.585401, 10.654], [8.1111, 0.0, 0.0], [8.1111, 1.560982, 2.1308], [8.1111, 0.0, 4.2616], [8.1111, 1.560982, 6.3924], [8.1111, 0.0, 8.5232], [8.1111, 1.560982, 10.654], [6.75925, 2.341473, 0.0], [6.75925, 3.902455, 2.1308], [6.75925, 2.341473, 4.2616], [6.75925, 3.902455, 6.3924], [6.75925, 2.341473, 8.5232], [6.75925, 3.902455, 10.654], [5.4074, 4.682946, 0.0], [5.4074, 6.243928, 2.1308], [5.4074, 4.682946, 4.2616], [5.4074, 6.243928, 6.3924], [5.4074, 4.682946, 8.5232], [5.4074, 6.243928, 10.654], [4.05555, 7.024419, 0.0], [4.05555, 8.585401, 2.1308], [4.05555, 7.024419, 4.2616], [4.05555, 8.585401, 6.3924], [4.05555, 7.024419, 8.5232], [4.05555, 8.585401, 10.654]]}, "relaxed_by_dft_angstrom": {"symbols": ["Ru", "Ru", "Ru", "Ru", "Ru", "Ru", "Ru", "Ru", "Ru", "Ru", "Ru", "Ru", "Ru", "Ru", "Ru", "Ru", "Ru", "Ru", "Ru", "Ru", "Ru", "Ru", "Ru", "Ru", "Ru", "Ru", "Ru", "Ru", "Ru", "Ru", "Ru", "Ru", "Ru", "Ru", "Ru", "Ru", "Ru", "Ru", "Ru", "Ru", "Ru", "Ru", "Ru", "Ru", "Ru", "Ru", "Ru", "Ru", "Ru", "Ru", "Ru", "Ru", "Ru", "Ru", "Ru", "Ru", "Ru", "Ru", "Ru", "Ru", "Ru", "Ru", "Ru", "Ru", "Ru", "Ru", "Ru", "Ru", "Ru", "Ru", "Ru", "Ru", "Ru", "Ru", "Ru", "Ru", "Ru", "Ru", "Ru", "Ru", "Ru", "Ru", "Ru", "Ru", "Ru", "Ru", "Ru", "Ru", "Ru", "Ru", "Ru", "Ru", "Ru", "Ru", "Ru", "Ru"], "cell": [[10.8148, 0.0, 0.0], [-5.4074, 9.365892, 0.0], [0.0, 0.0, 12.7848]], "positions": [[-0.0, -0.0, -0.0], [0.0, 1.560982, 2.1308], [-0.0, -0.0, 4.2616], [0.0, 1.560982, 6.3924], [-0.0, -0.0, 8.5232], [0.0, 1.560982, 10.654], [-1.35185, 2.341473, -0.0], [-1.35185, 3.902455, 2.1308], [-1.35185, 2.341473, 4.2616], [-1.35185, 3.902455, 6.3924], [-1.35185, 2.341473, 8.5232], [-1.35185, 3.902455, 10.654], [-2.7037, 4.682946, -0.0], [-2.7037, 6.243928, 2.1308], [-2.7037, 4.682946, 4.2616], [-2.7037, 6.243928, 6.3924], [-2.7037, 4.682946, 8.5232], [-2.7037, 6.243928, 10.654], [-4.05555, 7.024419, -0.0], [-4.05555, 8.585401, 2.1308], [-4.05555, 7.024419, 4.2616], [-4.05555, 8.585401, 6.3924], [-4.05555, 7.024419, 8.5232], [-4.05555, 8.585401, 10.654], [2.7037, -0.0, -0.0], [2.7037, 1.560982, 2.1308], [2.7037, -0.0, 4.2616], [2.7037, 1.560982, 6.3924], [2.7037, -0.0, 8.5232], [2.7037, 1.560982, 10.654], [1.35185, 2.341473, -0.0], [1.35185, 3.902455, 2.1308], [1.35185, 2.341473, 4.2616], [1.35185, 3.902455, 6.3924], [1.35185, 2.341473, 8.5232], [1.35185, 3.902455, 10.654], [-0.0, 4.682946, -0.0], [0.0, 6.243928, 2.1308], [-0.0, 4.682946, 4.2616], [0.0, 6.243928, 6.3924], [-0.0, 4.682946, 8.5232], [0.0, 6.243928, 10.654], [-1.35185, 7.024419, -0.0], [-1.35185, 8.585401, 2.1308], [-1.35185, 7.024419, 4.2616], [-1.35185, 8.585401, 6.3924], [-1.35185, 7.024419, 8.5232], [-1.35185, 8.585401, 10.654], [5.4074, -0.0, -0.0], [5.4074, 1.560982, 2.1308], [5.4074, -0.0, 4.2616], [5.4074, 1.560982, 6.3924], [5.4074, -0.0, 8.5232], [5.4074, 1.560982, 10.654], [4.05555, 2.341473, -0.0], [4.05555, 3.902455, 2.1308], [4.05555, 2.341473, 4.2616], [4.05555, 3.902455, 6.3924], [4.05555, 2.341473, 8.5232], [4.05555, 3.902455, 10.654], [2.7037, 4.682946, -0.0], [2.7037, 6.243928, 2.1308], [2.7037, 4.682946, 4.2616], [2.7037, 6.243928, 6.3924], [2.7037, 4.682946, 8.5232], [2.7037, 6.243928, 10.654], [1.35185, 7.024419, -0.0], [1.35185, 8.585401, 2.1308], [1.35185, 7.024419, 4.2616], [1.35185, 8.585401, 6.3924], [1.35185, 7.024419, 8.5232], [1.35185, 8.585401, 10.654], [8.1111, -0.0, -0.0], [8.1111, 1.560982, 2.1308], [8.1111, -0.0, 4.2616], [8.1111, 1.560982, 6.3924], [8.1111, -0.0, 8.5232], [8.1111, 1.560982, 10.654], [6.75925, 2.341473, -0.0], [6.75925, 3.902455, 2.1308], [6.75925, 2.341473, 4.2616], [6.75925, 3.902455, 6.3924], [6.75925, 2.341473, 8.5232], [6.75925, 3.902455, 10.654], [5.4074, 4.682946, -0.0], [5.4074, 6.243928, 2.1308], [5.4074, 4.682946, 4.2616], [5.4074, 6.243928, 6.3924], [5.4074, 4.682946, 8.5232], [5.4074, 6.243928, 10.654], [4.05555, 7.024419, -0.0], [4.05555, 8.585401, 2.1308], [4.05555, 7.024419, 4.2616], [4.05555, 8.585401, 6.3924], [4.05555, 7.024419, 8.5232], [4.05555, 8.585401, 10.654]]}}, {"cell": "grain with one Cd", "site": "in place of one Ru, 12 neighbours at 2.71–2.76 Å and the next at 3.77", "energy_from_the_grain_eV": 0.0, "k_mesh": [5, 5, 5], "energy_eV": -567883.1308879, "stress_GPa": [[-1.2994, -0.0, -0.0], [-0.0, -1.2994, -0.0], [-0.0, -0.0, -1.768]], "total_site_moment_bohr_magnetons": 0.0, "start_made_by": "relaxation in the learned potential PET-OMat", "start_angstrom": {"symbols": ["Cd", "Ru", "Ru", "Ru", "Ru", "Ru", "Ru", "Ru", "Ru", "Ru", "Ru", "Ru", "Ru", "Ru", "Ru", "Ru", "Ru", "Ru", "Ru", "Ru", "Ru", "Ru", "Ru", "Ru", "Ru", "Ru", "Ru", "Ru", "Ru", "Ru", "Ru", "Ru", "Ru", "Ru", "Ru", "Ru", "Ru", "Ru", "Ru", "Ru", "Ru", "Ru", "Ru", "Ru", "Ru", "Ru", "Ru", "Ru", "Ru", "Ru", "Ru", "Ru", "Ru", "Ru", "Ru", "Ru", "Ru", "Ru", "Ru", "Ru", "Ru", "Ru", "Ru", "Ru", "Ru", "Ru", "Ru", "Ru", "Ru", "Ru", "Ru", "Ru", "Ru", "Ru", "Ru", "Ru", "Ru", "Ru", "Ru", "Ru", "Ru", "Ru", "Ru", "Ru", "Ru", "Ru", "Ru", "Ru", "Ru", "Ru", "Ru", "Ru", "Ru", "Ru", "Ru", "Ru"], "cell": [[10.8148, 0.0, 0.0], [-5.4074, 9.365892, 0.0], [0.0, 0.0, 12.7848]], "positions": [[0.000944, 0.003897, 0.004883], [0.000944, 1.598786, 2.203919], [0.000944, 0.003897, 4.263686], [0.000944, 1.563424, 6.397283], [0.000944, 0.003897, 8.53088], [0.000944, 1.598786, 10.590647], [-1.385476, 2.395038, 0.004883], [-1.352891, 3.909863, 2.145933], [-1.358162, 2.351237, 4.279181], [-1.350923, 3.910174, 6.397283], [-1.358162, 2.351237, 8.515386], [-1.352891, 3.909863, 10.648633], [-2.6941, 4.69184, 0.004883], [-2.700708, 6.24435, 2.145933], [-2.703708, 4.686293, 4.269672], [-2.699454, 6.245898, 6.397283], [-2.703708, 4.686293, 8.524894], [-2.700708, 6.24435, 10.648633], [-4.028877, 6.973543, 0.004883], [-4.025241, 8.572344, 2.203919], [-4.053153, 7.019098, 4.279181], [-4.055866, 8.590025, 6.397283], [-4.053153, 7.019098, 8.515386], [-4.025241, 8.572344, 10.590647], [2.764943, 0.009001, 0.004883], [2.700503, 1.562488, 2.1356], [2.713353, 0.007247, 4.279181], [2.705905, 1.565607, 6.397283], [2.713353, 0.007247, 8.515386], [2.700503, 1.562488, 10.658967], [1.387364, 2.395038, 0.004883], [1.354779, 3.909863, 2.145933], [1.36005, 2.351237, 4.279181], [1.352811, 3.910174, 6.397283], [1.36005, 2.351237, 8.515386], [1.354779, 3.909863, 10.648633], [0.000944, 4.68239, 0.004883], [0.000944, 6.247825, 2.135945], [0.000944, 4.69007, 4.267243], [0.000944, 6.247825, 6.397283], [0.000944, 4.69007, 8.527323], [0.000944, 6.247825, 10.658621], [-1.354762, 7.030542, 0.004883], [-1.346873, 8.589261, 2.145933], [-1.348111, 7.026702, 4.267243], [-1.347587, 8.587401, 6.397283], [-1.348111, 7.026702, 8.527323], [-1.346873, 8.589261, 10.648633], [5.408344, -0.006098, 0.004883], [5.408344, 1.565531, 2.139111], [5.408344, 0.004996, 4.269672], [5.408344, 1.567208, 6.397283], [5.408344, 0.004996, 8.524894], [5.408344, 1.565531, 10.655456], [4.055534, 2.344815, 0.004883], [4.057059, 3.906025, 2.139111], [4.054967, 2.344488, 4.266265], [4.058511, 3.905187, 6.397283], [4.054967, 2.344488, 8.528302], [4.057059, 3.906025, 10.655456], [2.695988, 4.69184, 0.004883], [2.702596, 6.24435, 2.145933], [2.705596, 4.686293, 4.269672], [2.701343, 6.245898, 6.397283], [2.705596, 4.686293, 8.524894], [2.702596, 6.24435, 10.648633], [1.35665, 7.030542, 0.004883], [1.348761, 8.589261, 2.145933], [1.349999, 7.026702, 4.267243], [1.349475, 8.587401, 6.397283], [1.349999, 7.026702, 8.527323], [1.348761, 8.589261, 10.648633], [8.051745, 0.009001, 0.004883], [8.116185, 1.562488, 2.1356], [8.103335, 0.007247, 4.279181], [8.110783, 1.565607, 6.397283], [8.103335, 0.007247, 8.515386], [8.116185, 1.562488, 10.658967], [6.761154, 2.344815, 0.004883], [6.759629, 3.906025, 2.139111], [6.761721, 2.344488, 4.266265], [6.758177, 3.905187, 6.397283], [6.761721, 2.344488, 8.528302], [6.759629, 3.906025, 10.655456], [5.408344, 4.687951, 0.004883], [5.408344, 6.252606, 2.1356], [5.408344, 4.688605, 4.266265], [5.408344, 6.246368, 6.397283], [5.408344, 4.688605, 8.528302], [5.408344, 6.252606, 10.658967], [4.030765, 6.973543, 0.004883], [4.027129, 8.572344, 2.203919], [4.055041, 7.019098, 4.279181], [4.057754, 8.590025, 6.397283], [4.055041, 7.019098, 8.515386], [4.027129, 8.572344, 10.590647]]}, "relaxed_by_dft_angstrom": {"symbols": ["Cd", "Ru", "Ru", "Ru", "Ru", "Ru", "Ru", "Ru", "Ru", "Ru", "Ru", "Ru", "Ru", "Ru", "Ru", "Ru", "Ru", "Ru", "Ru", "Ru", "Ru", "Ru", "Ru", "Ru", "Ru", "Ru", "Ru", "Ru", "Ru", "Ru", "Ru", "Ru", "Ru", "Ru", "Ru", "Ru", "Ru", "Ru", "Ru", "Ru", "Ru", "Ru", "Ru", "Ru", "Ru", "Ru", "Ru", "Ru", "Ru", "Ru", "Ru", "Ru", "Ru", "Ru", "Ru", "Ru", "Ru", "Ru", "Ru", "Ru", "Ru", "Ru", "Ru", "Ru", "Ru", "Ru", "Ru", "Ru", "Ru", "Ru", "Ru", "Ru", "Ru", "Ru", "Ru", "Ru", "Ru", "Ru", "Ru", "Ru", "Ru", "Ru", "Ru", "Ru", "Ru", "Ru", "Ru", "Ru", "Ru", "Ru", "Ru", "Ru", "Ru", "Ru", "Ru", "Ru"], "cell": [[10.8148, 0.0, 0.0], [-5.4074, 9.365892, 0.0], [0.0, 0.0, 12.7848]], "positions": [[0.000944, 0.003897, 0.004883], [0.000944, 1.595029, 2.204133], [0.000944, 0.003897, 4.27012], [0.000944, 1.566364, 6.397283], [0.000944, 0.003897, 8.524446], [0.000944, 1.595029, 10.590433], [-1.380484, 2.392686, 0.004883], [-1.353803, 3.908922, 2.144008], [-1.358024, 2.351923, 4.27556], [-1.352005, 3.908896, 6.397283], [-1.358024, 2.351923, 8.519007], [-1.353803, 3.908922, 10.650558], [-2.696926, 4.690208, 0.004883], [-2.701979, 6.24403, 2.144008], [-2.70444, 4.68587, 4.269464], [-2.701102, 6.2456, 6.397283], [-2.70444, 4.68587, 8.525103], [-2.701979, 6.24403, 10.650558], [-4.028417, 6.979042, 0.004883], [-4.028495, 8.574222, 2.204133], [-4.052489, 7.018875, 4.27556], [-4.05332, 8.588555, 6.397283], [-4.052489, 7.018875, 8.519007], [-4.028495, 8.574222, 10.590433], [2.76041, 0.005853, 0.004883], [2.700206, 1.562317, 2.132209], [2.713878, 0.006784, 4.27556], [2.706248, 1.565805, 6.397283], [2.713878, 0.006784, 8.519007], [2.700206, 1.562317, 10.662357], [1.382372, 2.392686, 0.004883], [1.355691, 3.908922, 2.144008], [1.359912, 2.351923, 4.27556], [1.353893, 3.908896, 6.397283], [1.359912, 2.351923, 8.519007], [1.355691, 3.908922, 10.650558], [0.000944, 4.678634, 0.004883], [0.000944, 6.247825, 2.135324], [0.000944, 4.688062, 4.26461], [0.000944, 6.247825, 6.397283], [0.000944, 4.688062, 8.529956], [0.000944, 6.247825, 10.659243], [-1.358014, 7.03242, 0.004883], [-1.347231, 8.590522, 2.144008], [-1.34985, 7.027706, 4.26461], [-1.348153, 8.588977, 6.397283], [-1.34985, 7.027706, 8.529956], [-1.347231, 8.590522, 10.650558], [5.408344, -0.002835, 0.004883], [5.408344, 1.564771, 2.138031], [5.408344, 0.005841, 4.269464], [5.408344, 1.566495, 6.397283], [5.408344, 0.005841, 8.525103], [5.408344, 1.564771, 10.656535], [4.052299, 2.342948, 0.004883], [4.056401, 3.906406, 2.138031], [4.053766, 2.343794, 4.263979], [4.057894, 3.905543, 6.397283], [4.053766, 2.343794, 8.530587], [4.056401, 3.906406, 10.656535], [2.698814, 4.690208, 0.004883], [2.703867, 6.24403, 2.144008], [2.706328, 4.68587, 4.269464], [2.70299, 6.2456, 6.397283], [2.706328, 4.68587, 8.525103], [2.703867, 6.24403, 10.650558], [1.359903, 7.03242, 0.004883], [1.349119, 8.590522, 2.144008], [1.351738, 7.027706, 4.26461], [1.350041, 8.588977, 6.397283], [1.351738, 7.027706, 8.529956], [1.349119, 8.590522, 10.650558], [8.056278, 0.005853, 0.004883], [8.116482, 1.562317, 2.132209], [8.10281, 0.006784, 4.27556], [8.11044, 1.565805, 6.397283], [8.10281, 0.006784, 8.519007], [8.116482, 1.562317, 10.662357], [6.764389, 2.342948, 0.004883], [6.760287, 3.906406, 2.138031], [6.762922, 2.343794, 4.263979], [6.758794, 3.905543, 6.397283], [6.762922, 2.343794, 8.530587], [6.760287, 3.906406, 10.656535], [5.408344, 4.691687, 0.004883], [5.408344, 6.252949, 2.132209], [5.408344, 4.689993, 4.263979], [5.408344, 6.245973, 6.397283], [5.408344, 4.689993, 8.530587], [5.408344, 6.252949, 10.662357], [4.030306, 6.979042, 0.004883], [4.030383, 8.574222, 2.204133], [4.054377, 7.018875, 4.27556], [4.055208, 8.588555, 6.397283], [4.054377, 7.018875, 8.519007], [4.030383, 8.574222, 10.590433]]}}, {"cell": "close-packed stack, pure, with no fault", "k_mesh": [17, 17, 6], "energy_eV": -141376.86864928063, "stress_GPa": [[-0.0061, -0.0, -0.0], [-0.0, -0.0061, 0.0], [-0.0, 0.0, -0.0593]], "total_site_moment_bohr_magnetons": 0.0, "start_made_by": "the ideal lattice", "start_angstrom": {"symbols": ["Ru", "Ru", "Ru", "Ru", "Ru", "Ru", "Ru", "Ru", "Ru", "Ru", "Ru", "Ru", "Ru", "Ru", "Ru", "Ru", "Ru", "Ru", "Ru", "Ru", "Ru", "Ru", "Ru", "Ru"], "cell": [[5.408, 0.0, 0.0], [2.704, 4.683465, 0.0], [0.0, 0.0, 12.786]], "positions": [[0.0, 0.0, 0.0], [6.76, 3.902888, 2.131], [1.352, 2.341733, 0.0], [5.408, 1.561155, 2.131], [2.704, 0.0, 0.0], [4.056, 3.902888, 2.131], [4.056, 2.341733, 0.0], [2.704, 1.561155, 2.131], [0.0, 0.0, 4.262], [6.76, 3.902888, 6.393], [1.352, 2.341733, 4.262], [5.408, 1.561155, 6.393], [2.704, 0.0, 4.262], [4.056, 3.902888, 6.393], [4.056, 2.341733, 4.262], [2.704, 1.561155, 6.393], [0.0, 0.0, 8.524], [6.76, 3.902888, 10.655], [1.352, 2.341733, 8.524], [5.408, 1.561155, 10.655], [2.704, 0.0, 8.524], [4.056, 3.902888, 10.655], [4.056, 2.341733, 8.524], [2.704, 1.561155, 10.655]]}, "relaxed_by_dft_angstrom": {"symbols": ["Ru", "Ru", "Ru", "Ru", "Ru", "Ru", "Ru", "Ru", "Ru", "Ru", "Ru", "Ru", "Ru", "Ru", "Ru", "Ru", "Ru", "Ru", "Ru", "Ru", "Ru", "Ru", "Ru", "Ru"], "cell": [[5.408, 0.0, 0.0], [2.704, 4.683465, 0.0], [0.0, 0.0, 12.786]], "positions": [[-0.0, 0.0, -0.0], [6.76, 3.902888, 2.131], [1.352, 2.341733, -0.0], [5.408, 1.561155, 2.131], [2.704, 0.0, -0.0], [4.056, 3.902888, 2.131], [4.056, 2.341733, -0.0], [2.704, 1.561155, 2.131], [-0.0, 0.0, 4.262], [6.76, 3.902888, 6.393], [1.352, 2.341733, 4.262], [5.408, 1.561155, 6.393], [2.704, 0.0, 4.262], [4.056, 3.902888, 6.393], [4.056, 2.341733, 4.262], [2.704, 1.561155, 6.393], [-0.0, 0.0, 8.524], [6.76, 3.902888, 10.655], [1.352, 2.341733, 8.524], [5.408, 1.561155, 10.655], [2.704, 0.0, 8.524], [4.056, 3.902888, 10.655], [4.056, 2.341733, 8.524], [2.704, 1.561155, 10.655]]}}, {"cell": "close-packed stack, pure, with a fault", "k_mesh": [17, 17, 6], "energy_eV": -141375.7587891387, "stress_GPa": [[0.8181, -0.0008, 0.0001], [-0.0008, 0.8171, -0.0001], [0.0001, -0.0001, -4.6224]], "total_site_moment_bohr_magnetons": 0.0, "start_made_by": "the ideal lattice", "start_angstrom": {"symbols": ["Ru", "Ru", "Ru", "Ru", "Ru", "Ru", "Ru", "Ru", "Ru", "Ru", "Ru", "Ru", "Ru", "Ru", "Ru", "Ru", "Ru", "Ru", "Ru", "Ru", "Ru", "Ru", "Ru", "Ru"], "cell": [[5.408, 0.0, 0.0], [2.704, 4.683465, 0.0], [-1.352, 0.780578, 12.786]], "positions": [[0.0, 0.0, 0.0], [6.76, 3.902888, 2.131], [1.352, 2.341733, 0.0], [5.408, 1.561155, 2.131], [2.704, 0.0, 0.0], [4.056, 3.902888, 2.131], [4.056, 2.341733, 0.0], [2.704, 1.561155, 2.131], [2.704, 4.683465, 4.262], [1.352, 3.902888, 6.393], [1.352, 2.341733, 4.262], [0.0, 1.561155, 6.393], [5.408, 4.683465, 4.262], [4.056, 3.902888, 6.393], [4.056, 2.341733, 4.262], [2.704, 1.561155, 6.393], [2.704, 4.683465, 8.524], [1.352, 3.902888, 10.655], [1.352, 2.341733, 8.524], [0.0, 1.561155, 10.655], [5.408, 4.683465, 8.524], [4.056, 3.902888, 10.655], [4.056, 2.341733, 8.524], [2.704, 1.561155, 10.655]]}, "relaxed_by_dft_angstrom": {"symbols": ["Ru", "Ru", "Ru", "Ru", "Ru", "Ru", "Ru", "Ru", "Ru", "Ru", "Ru", "Ru", "Ru", "Ru", "Ru", "Ru", "Ru", "Ru", "Ru", "Ru", "Ru", "Ru", "Ru", "Ru"], "cell": [[5.408, 0.0, 0.0], [2.704, 4.683465, 0.0], [-1.352, 0.780578, 12.786]], "positions": [[3.4e-05, -2e-05, 0.042559], [6.760016, 3.902878, 2.158645], [1.352034, 2.341713, 0.042559], [5.408016, 1.561146, 2.158645], [2.704034, -2e-05, 0.042559], [4.056016, 3.902878, 2.158645], [4.056034, 2.341713, 0.042559], [2.704016, 1.561146, 2.158645], [2.704011, 4.683459, 4.260442], [1.351989, 3.902894, 6.394558], [1.352011, 2.341726, 4.260442], [-1.1e-05, 1.561162, 6.394558], [5.408011, 4.683459, 4.260442], [4.055989, 3.902894, 6.394558], [4.056011, 2.341726, 4.260442], [2.703989, 1.561162, 6.394558], [2.703984, 4.683475, 8.496355], [1.351966, 3.902908, 10.612441], [1.351984, 2.341742, 8.496355], [-3.4e-05, 1.561175, 10.612441], [5.407984, 4.683475, 8.496355], [4.055966, 3.902908, 10.612441], [4.055984, 2.341742, 8.496355], [2.703966, 1.561175, 10.612441]]}}, {"cell": "close-packed stack, one Cd, with no fault", "k_mesh": [17, 17, 6], "energy_eV": -143752.20884122833, "stress_GPa": [[0.1577, -0.0, -0.0], [-0.0, 0.1577, 0.0], [-0.0, 0.0, -1.5479]], "total_site_moment_bohr_magnetons": 0.0, "start_made_by": "the ideal lattice", "start_angstrom": {"symbols": ["Cd", "Ru", "Ru", "Ru", "Ru", "Ru", "Ru", "Ru", "Ru", "Ru", "Ru", "Ru", "Ru", "Ru", "Ru", "Ru", "Ru", "Ru", "Ru", "Ru", "Ru", "Ru", "Ru", "Ru"], "cell": [[5.434, 0.0, 0.0], [2.717, 4.705982, 0.0], [0.0, 0.0, 12.849]], "positions": [[0.0, 0.0, 0.0], [6.7925, 3.921652, 2.1415], [1.3585, 2.352991, 0.0], [5.434, 1.568661, 2.1415], [2.717, 0.0, 0.0], [4.0755, 3.921652, 2.1415], [4.0755, 2.352991, 0.0], [2.717, 1.568661, 2.1415], [0.0, 0.0, 4.283], [6.7925, 3.921652, 6.4245], [1.3585, 2.352991, 4.283], [5.434, 1.568661, 6.4245], [2.717, 0.0, 4.283], [4.0755, 3.921652, 6.4245], [4.0755, 2.352991, 4.283], [2.717, 1.568661, 6.4245], [0.0, 0.0, 8.566], [6.7925, 3.921652, 10.7075], [1.3585, 2.352991, 8.566], [5.434, 1.568661, 10.7075], [2.717, 0.0, 8.566], [4.0755, 3.921652, 10.7075], [4.0755, 2.352991, 8.566], [2.717, 1.568661, 10.7075]]}, "relaxed_by_dft_angstrom": {"symbols": ["Cd", "Ru", "Ru", "Ru", "Ru", "Ru", "Ru", "Ru", "Ru", "Ru", "Ru", "Ru", "Ru", "Ru", "Ru", "Ru", "Ru", "Ru", "Ru", "Ru", "Ru", "Ru", "Ru", "Ru"], "cell": [[5.434, 0.0, 0.0], [2.717, 4.705982, 0.0], [0.0, 0.0, 12.849]], "positions": [[-0.0, 0.0, -0.0], [6.773129, 3.910468, 2.225903], [1.357764, 2.353416, 0.0], [5.434, 1.591028, 2.225903], [2.717, -0.000849, -0.0], [4.094871, 3.910468, 2.225903], [4.076236, 2.353416, 0.0], [2.717, 1.568661, 2.120491], [-0.0, 0.0, 4.29968], [6.795015, 3.923104, 6.4245], [1.367481, 2.347806, 4.299825], [5.434, 1.565757, 6.4245], [2.717, 0.010371, 4.299825], [4.072985, 3.923104, 6.4245], [4.066519, 2.347806, 4.299825], [2.717, 1.568661, 6.4245], [-0.0, 0.0, 8.54932], [6.773129, 3.910468, 10.623097], [1.367481, 2.347806, 8.549175], [5.434, 1.591028, 10.623097], [2.717, 0.010371, 8.549175], [4.094871, 3.910468, 10.623097], [4.066519, 2.347806, 8.549175], [2.717, 1.568661, 10.728509]]}}, {"cell": "close-packed stack, one Cd in layer 1 from a fault", "k_mesh": [17, 17, 6], "energy_eV": -143751.64992868775, "stress_GPa": [[0.3839, 0.0157, 0.0309], [0.0157, 0.402, -0.0178], [0.0309, -0.0178, -4.8325]], "total_site_moment_bohr_magnetons": 0.0, "start_made_by": "the ideal lattice", "start_angstrom": {"symbols": ["Cd", "Ru", "Ru", "Ru", "Ru", "Ru", "Ru", "Ru", "Ru", "Ru", "Ru", "Ru", "Ru", "Ru", "Ru", "Ru", "Ru", "Ru", "Ru", "Ru", "Ru", "Ru", "Ru", "Ru"], "cell": [[5.434, 0.0, 0.0], [2.717, 4.705982, 0.0], [-1.3585, 0.78433, 12.849]], "positions": [[0.0, 0.0, 0.0], [6.7925, 3.921652, 2.1415], [1.3585, 2.352991, 0.0], [5.434, 1.568661, 2.1415], [2.717, 0.0, 0.0], [4.0755, 3.921652, 2.1415], [4.0755, 2.352991, 0.0], [2.717, 1.568661, 2.1415], [2.717, 4.705982, 4.283], [1.3585, 3.921652, 6.4245], [1.3585, 2.352991, 4.283], [0.0, 1.568661, 6.4245], [5.434, 4.705982, 4.283], [4.0755, 3.921652, 6.4245], [4.0755, 2.352991, 4.283], [2.717, 1.568661, 6.4245], [2.717, 4.705982, 8.566], [1.3585, 3.921652, 10.7075], [1.3585, 2.352991, 8.566], [-0.0, 1.568661, 10.7075], [5.434, 4.705982, 8.566], [4.0755, 3.921652, 10.7075], [4.0755, 2.352991, 8.566], [2.717, 1.568661, 10.7075]]}, "relaxed_by_dft_angstrom": {"symbols": ["Cd", "Ru", "Ru", "Ru", "Ru", "Ru", "Ru", "Ru", "Ru", "Ru", "Ru", "Ru", "Ru", "Ru", "Ru", "Ru", "Ru", "Ru", "Ru", "Ru", "Ru", "Ru", "Ru", "Ru"], "cell": [[5.434, 0.0, 0.0], [2.717, 4.705982, 0.0], [-1.3585, 0.78433, 12.849]], "positions": [[0.005335, -0.00308, -0.039659], [6.78853, 3.922658, 2.234773], [1.322886, 2.373553, 0.05962], [5.431144, 1.571596, 2.234773], [2.722616, -0.031611, 0.05327], [4.079396, 3.919403, 2.237355], [4.105684, 2.363933, 0.05327], [2.717372, 1.568446, 2.159594], [2.718713, 4.704993, 4.299624], [1.358282, 3.926251, 6.425947], [1.362528, 2.350666, 4.308011], [-0.004092, 1.56655, 6.425947], [5.432035, 4.71002, 4.297488], [4.076286, 3.921198, 6.441276], [4.07102, 2.352674, 4.297488], [2.721171, 1.566252, 6.402169], [2.718738, 4.704978, 8.52063], [1.354597, 3.84657, 10.596375], [1.358397, 2.35305, 8.531101], [0.063072, 1.609581, 10.596375], [5.432392, 4.706836, 8.531656], [4.080806, 3.918588, 10.696256], [4.073957, 2.353957, 8.531656], [2.651133, 1.606689, 10.595005]]}}, {"cell": "close-packed stack, one Cd in layer 2 from a fault", "k_mesh": [17, 17, 6], "energy_eV": -143751.43430883752, "stress_GPa": [[0.7739, -0.0558, -0.0442], [-0.0558, 0.7095, 0.0255], [-0.0442, 0.0255, -5.5899]], "total_site_moment_bohr_magnetons": 0.0, "start_made_by": "the ideal lattice", "start_angstrom": {"symbols": ["Ru", "Cd", "Ru", "Ru", "Ru", "Ru", "Ru", "Ru", "Ru", "Ru", "Ru", "Ru", "Ru", "Ru", "Ru", "Ru", "Ru", "Ru", "Ru", "Ru", "Ru", "Ru", "Ru", "Ru"], "cell": [[5.434, 0.0, 0.0], [2.717, 4.705982, 0.0], [-1.3585, 0.78433, 12.849]], "positions": [[0.0, 0.0, 0.0], [6.7925, 3.921652, 2.1415], [1.3585, 2.352991, 0.0], [5.434, 1.568661, 2.1415], [2.717, 0.0, 0.0], [4.0755, 3.921652, 2.1415], [4.0755, 2.352991, 0.0], [2.717, 1.568661, 2.1415], [2.717, 4.705982, 4.283], [1.3585, 3.921652, 6.4245], [1.3585, 2.352991, 4.283], [0.0, 1.568661, 6.4245], [5.434, 4.705982, 4.283], [4.0755, 3.921652, 6.4245], [4.0755, 2.352991, 4.283], [2.717, 1.568661, 6.4245], [2.717, 4.705982, 8.566], [1.3585, 3.921652, 10.7075], [1.3585, 2.352991, 8.566], [-0.0, 1.568661, 10.7075], [5.434, 4.705982, 8.566], [4.0755, 3.921652, 10.7075], [4.0755, 2.352991, 8.566], [2.717, 1.568661, 10.7075]]}, "relaxed_by_dft_angstrom": {"symbols": ["Ru", "Cd", "Ru", "Ru", "Ru", "Ru", "Ru", "Ru", "Ru", "Ru", "Ru", "Ru", "Ru", "Ru", "Ru", "Ru", "Ru", "Ru", "Ru", "Ru", "Ru", "Ru", "Ru", "Ru"], "cell": [[5.434, 0.0, 0.0], [2.717, 4.705982, 0.0], [-1.3585, 0.78433, 12.849]], "positions": [[0.065859, 0.045875, -0.059094], [6.792058, 3.921907, 2.123009], [1.351701, 2.273018, -0.059094], [5.431865, 1.569894, 2.180534], [2.642989, 0.042731, -0.057859], [4.075518, 3.918404, 2.180404], [4.079893, 2.350455, 0.082728], [2.719822, 1.57027, 2.180404], [2.73384, 4.713888, 4.359846], [1.359892, 3.920848, 6.418857], [1.360074, 2.334454, 4.359846], [-0.008236, 1.573416, 6.451818], [5.42085, 4.713574, 4.368095], [4.07807, 3.911812, 6.442156], [4.077127, 2.352052, 4.278972], [2.726807, 1.571355, 6.442156], [2.715223, 4.698164, 8.528113], [1.334106, 3.935736, 10.643307], [1.364382, 2.358439, 8.528113], [0.007695, 1.564218, 10.70001], [5.435308, 4.705227, 8.548984], [4.099761, 3.945528, 10.666848], [4.068943, 2.356777, 8.515], [2.708454, 1.535712, 10.666848]]}}, {"cell": "close-packed stack, one Cd in layer 3 from a fault", "k_mesh": [17, 17, 6], "energy_eV": -143751.11786064948, "stress_GPa": [[0.9729, 0.014, 0.0764], [0.014, 0.989, -0.0441], [0.0764, -0.0441, -6.0036]], "total_site_moment_bohr_magnetons": 0.0, "start_made_by": "the ideal lattice", "start_angstrom": {"symbols": ["Ru", "Ru", "Ru", "Ru", "Ru", "Ru", "Ru", "Ru", "Cd", "Ru", "Ru", "Ru", "Ru", "Ru", "Ru", "Ru", "Ru", "Ru", "Ru", "Ru", "Ru", "Ru", "Ru", "Ru"], "cell": [[5.434, 0.0, 0.0], [2.717, 4.705982, 0.0], [-1.3585, 0.78433, 12.849]], "positions": [[0.0, 0.0, 0.0], [6.7925, 3.921652, 2.1415], [1.3585, 2.352991, 0.0], [5.434, 1.568661, 2.1415], [2.717, 0.0, 0.0], [4.0755, 3.921652, 2.1415], [4.0755, 2.352991, 0.0], [2.717, 1.568661, 2.1415], [2.717, 4.705982, 4.283], [1.3585, 3.921652, 6.4245], [1.3585, 2.352991, 4.283], [0.0, 1.568661, 6.4245], [5.434, 4.705982, 4.283], [4.0755, 3.921652, 6.4245], [4.0755, 2.352991, 4.283], [2.717, 1.568661, 6.4245], [2.717, 4.705982, 8.566], [1.3585, 3.921652, 10.7075], [1.3585, 2.352991, 8.566], [-0.0, 1.568661, 10.7075], [5.434, 4.705982, 8.566], [4.0755, 3.921652, 10.7075], [4.0755, 2.352991, 8.566], [2.717, 1.568661, 10.7075]]}, "relaxed_by_dft_angstrom": {"symbols": ["Ru", "Ru", "Ru", "Ru", "Ru", "Ru", "Ru", "Ru", "Cd", "Ru", "Ru", "Ru", "Ru", "Ru", "Ru", "Ru", "Ru", "Ru", "Ru", "Ru", "Ru", "Ru", "Ru", "Ru"], "cell": [[5.434, 0.0, 0.0], [2.717, 4.705982, 0.0], [-1.3585, 0.78433, 12.849]], "positions": [[0.014078, -0.008128, 0.027914], [6.784858, 3.921972, 2.094839], [1.336807, 2.365515, 0.019519], [5.429902, 1.575119, 2.094839], [2.704808, -0.027996, 0.021618], [4.082358, 3.917692, 2.094981], [4.09365, 2.377548, 0.021618], [2.717095, 1.568606, 2.187358], [2.717628, 4.70562, 4.31175], [1.334855, 3.910301, 6.506176], [1.357252, 2.353712, 4.272072], [-0.001992, 1.594814, 6.506176], [5.433737, 4.70521, 4.273614], [4.098823, 3.908186, 6.511035], [4.076037, 2.353605, 4.273614], [2.718703, 1.567678, 6.399009], [2.715252, 4.706991, 8.551618], [1.341382, 3.885218, 10.665116], [1.37131, 2.345595, 8.554059], [0.022994, 1.601702, 10.665116], [5.436292, 4.71938, 8.555934], [4.093443, 3.911292, 10.6809], [4.065043, 2.344307, 8.555934], [2.697682, 1.579814, 10.645191]]}}], "run_times": ["r²SCAN lattice constants in the DFT code (2 atoms): 54 s on 16 vCPUs (Intel Xeon).", "r²SCAN equation of state in the DFT code (2 atoms): 19 s on 16 vCPUs (AMD EPYC).", "vibrations with the learned potential PET-OMat (96 atoms): 56 s on 16 vCPUs (AMD EPYC).", "search for sites, and vibrations, with the learned potential PET-OMat (96 atoms): 62 s on 16 vCPUs (Intel Xeon).", "r²SCAN relaxation, 4 runs (24 to 96 atoms): 39 to 305 s each on 16 vCPUs (AMD EPYC, Intel Xeon).", "r²SCAN relaxation, 4 runs (24 atoms): 171 to 898 s each on 60 vCPUs (AMD EPYC).", "search for states of lower symmetry with the learned potential PET-OMat (24 atoms): 24 s on 16 vCPUs (AMD EPYC)."]}